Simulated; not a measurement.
{"formula": "CsHgAsO4", "space_group": "P-1", "property": "refractive index and optical absorption", "method": {"name": "r²SCAN by independent particles, moved to HSE06's gap, without excitons, local fields, phonons or spin–orbit coupling", "program": "dft", "known_error": "In our tests on 54 crystals with direct gaps over 1.2 eV, it missed the refractive index measured below the gap by 3% on average, while Abbe numbers were about a quarter too high, and absorption near the edge was often only half the measured."}, "notes": ["Local fields, which are strong in a molecule or a molecular ion, would lower the index most along its bonds, and can halve the birefringence. If p, d or f levels of Hg form a band edge, spin–orbit coupling mixes them, which can brighten a weak or forbidden transition, though not one that parity forbids, and can shrink the spread between polarisations.", "The onsets share the error of HSE06's gap. In our tests on 150 semiconductors to which it gave 1 to 4 eV, HSE06 missed the measured gap by 0.3 eV on average, and was up to about 1 eV too narrow in ionic ones.", "The remaining notes are on the crystal's structure and ground state.", "The gap in r²SCAN is typically 20 to 30% too narrow, by our tests."], "values": {"refractive_index_at_long_wavelengths": 1.76, "electronic_permittivity": 3.1, "refractive_index_at_589_nm": 1.79, "refractive_index_at_589_nm_by_polarisation": {"at 35° from c": 1.75, "at 30° from b": 1.75, "at 24° from a": 1.88}, "birefringence_at_long_wavelengths": 0.119, "birefringence_at_589_nm": 0.13, "abbe_number": 32, "onset_of_direct_absorption_at_1_per_μm_eV": 4.07, "onset_above_band_gap_eV": 0.57, "onset_of_direct_absorption_at_10_per_μm_eV": 4.99, "direct_absorption_at_589_nm_per_μm": 0, "efficiency_of_an_ideal_solar_cell_0.5_μm_thick_by_direct_absorption_percent": 0.2}, "structure": {"cell": {"a": 5.826, "b": 6.299, "c": 7.86, "alpha": 85.96, "beta": 73.93, "gamma": 86.19}, "sites": [["Cs", "2i", 0.1992, 0.25, 0.0689], ["Hg", "2i", 0.2664, 0.2052, 0.5474], ["As", "2i", 0.2754, 0.7075, 0.3288], ["O", "2i", 0.0541, 0.7323, 0.5256], ["O", "2i", 0.1539, 0.765, 0.1611], ["O", "2i", 0.4358, 0.4761, 0.3154], ["O", "2i", 0.4717, 0.906, 0.3271]], "relaxed_in": "r²SCAN", "starting_structure": "a guess, made by putting other elements into another crystal's structure, and relaxing or resizing it with learned potentials"}, "ground_state": {"method": "r²SCAN", "program": "dft", "energy_above_hull_meV_per_atom": 0, "magnetic_order": "none"}, "notes_on_the_results": {"notes": ["Every transition is moved up by 1.07 eV, which makes the least direct gap 3.66 eV, as in HSE06. The band gap in HSE06 is 3.50 eV, and without phonons nothing is absorbed between the two.", "The transition across r²SCAN's least direct gap, at Γ, is weak: its Kane energy 2|p|²/m is 0.12 eV, as a mean over polarisations. The first transition at that point whose mean Kane energy is 1 eV or more lies 0.90 eV higher.", "Direct absorption that is under 1 per μm, but can still matter in a thick piece, begins at the least direct gap of 3.66 eV.", "Some polarisation reaches 1 per μm at 3.75 eV, and at 4.47 eV all of them do, a spread of 0.72 eV. The first polarisation lies at 38° from c and the last at 52° from a, 67° apart.", "Up to 11 eV, the mean ε₂, smoothed by 0.1 eV, has peaks of 1.9 at 6.0 eV, 2.7 at 7.8 eV and 2.4 at 9.4 eV."]}, "run_times": {"this_property": ["HSE06 single point with band energies (14 atoms, 36 k-points, bands at 4 k-points): 29 s on 16 vCPUs (Intel Xeon).", "r²SCAN single point with independent-particle optics (14 atoms, 60 k-points, 122 bands, k·p interpolation between the k-points): 2.5 min on 4 vCPUs (Intel Xeon).", "r²SCAN single point with independent-particle optics (14 atoms, 60 k-points, 1 k-point for the optics, 26 empty bands): 71 s on 4 vCPUs (Intel Xeon).", "Together these used 23 vCPU-minutes."]}}